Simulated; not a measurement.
{"formula": "Sr2La6Cu3TiO16", "space_group": "Cmmm", "property": "magnetic ground state among collinear orders", "method": {"name": "r²SCAN+U (U = 3 eV on Cu and 1.4 eV on Ti)", "program": "dft", "known_error": "It can choose the wrong order, or give one to a crystal that really has none, and on three antiferromagnets of divalent Cu in our tests, r²SCAN with a U made the strongest coupling 1.3 to 1.9 times the measured one. Its competing phases and elements may have used any of our builds. Put on one zero, their energies agreed within 0.13 meV per atom in nine of ten, but about one magnetic run in fifty ended in another state."}, "notes": ["The moments are spins alone, and a site's is that within a sphere whose radius is about 0.4 of its atom's shortest bond.", "A label such as Cu1 counts that element's sites, in the structure's order.", "In our tests on ten oxides and oxychlorides of divalent Cu, the gap in r²SCAN with a U missed measured ones by 0.4 eV on average, and was from 1.0 too narrow to 0.4 too wide."], "caution": "Some of these results are doubtful; see the notes after them.", "values": {"magnetic_order": "antiferromagnetic", "kind_of_order_is_decided_in_this_method": true, "net_moment_μB_per_formula_unit": 0.0, "site_moments_μB": {"Cu1": [0.6, -0.6], "Cu2": [0.65, -0.65], "O5": [0.05, -0.05]}, "list_of_orders": [{"order": "the ground state's order (spins opposed in all of the Cu1–Cu2 pairs at 3.85 Å, all of the Cu2–Cu2 pairs at 5.36 Å and all of the Cu1–Cu1 pairs at 7.06 Å)", "energy_meV_per_magnetic_atom": -148}, {"order": "spins opposed in all of the Cu1–Cu2 pairs at 3.85 Å, all of the Cu2–Cu2 pairs at 5.36 Å and none of the Cu1–Cu1 pairs at 7.06 Å", "energy_meV_per_magnetic_atom": -148}, {"order": "spins opposed in all of the Cu1–Cu2 pairs at 3.85 Å, none of the Cu2–Cu2 pairs at 5.36 Å and all of the Cu1–Cu1 pairs at 7.06 Å", "energy_meV_per_magnetic_atom": -143}, {"order": "parallel spins", "energy_meV_per_magnetic_atom": 0}]}, "structure": {"cell": {"a": 5.398, "b": 13.07, "c": 10.796}, "sites": [["Sr", "4i", 0, 0.1435, 0], ["La", "4j", 0, 0.1385, 0.5], ["La", "8n", 0, 0.36, 0.2561], ["Cu", "2c", 0.5, 0, 0.5], ["Cu", "4k", 0, 0, 0.2486], ["Ti", "2b", 0.5, 0, 0], ["O", "4i", 0, 0.3422, 0], ["O", "4j", 0, 0.3169, 0.5], ["O", "8n", 0, 0.1851, 0.259], ["O", "8o", 0.2494, 0, 0.375], ["O", "8o", 0.2543, 0, 0.1261]], "relaxed_in": "r²SCAN+U (U = 3 eV on Cu and 1.4 eV on Ti)", "starting_structure": "a calculated one from the Materials Project"}, "ground_state": {"method": "r²SCAN+U", "program": "dft", "energy_above_hull_meV_per_atom": 23}, "notes_on_the_results": {"notes": ["By their coarse meshes of k-points, the list's energies can be several meV off.", "Spins are opposed in all of the Cu1–Cu2 pairs at 3.83 Å and in all of the Cu2–Cu2 pairs at 5.37 Å. The pairs that O bridges at over 140° are Cu–O–Cu at 3.83 Å (180°), all opposed.", "This is the lowest state found from 14 collinear starts. The list's distances and energies, per Cu, are from rougher runs with fewer k-points, on the structure relaxed from parallel spins. With the two compared states relaxed and with the full k-points, this state lies 150 meV per Cu below parallel spins. The list leaves out further states, from −143 up.", "The electrons with a U may settle in several states, and this is the lowest that a search found in this cell."]}}